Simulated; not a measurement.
{"formula": "ZrSi2", "space_group": "Cmcm", "property": "barrier to an atom's migration", "of": {"atom": "Si", "mechanism": "interstitial", "path": "the easiest"}, "method": {"name": "r²SCAN in a supercell, on paths from nudged elastic bands in the learned potential PET-MAD", "program": "The DFT code, with UPET 0.3.1 and ASE 3.30 for the paths"}, "notes": ["The barrier is the least energy, above the lowest form of one isolated interstitial, at which the hops that were found join into an endless path. The energy to make the interstitial, its binding to other defects, and zero-point motion are left out.", "The supercell has 54 atoms and repeats every 9.3 Å, with the crystal's lattice held. The interstitial is neutral, since the crystal is a metal.", "The potential's own values, the hops' lengths and the size corrections come from structures that the learned potential PET-MAD relaxed and DFT didn't. The potential was trained on r²SCAN.", "Each energy has its own size correction, for the strain between the defect and its periodic copies, which the potential finds in a cell of 324 atoms.", "Fixed settings of the search for hops, unless a run says otherwise: BFGS relaxes the defect's forms to 0.015 eV/Å or for 150 steps, whichever comes first. A band starts with 5 to 9 images between its ends, and has springs of 1 eV/Å² and the improved tangent. FIRE moves it to 0.3 eV/Å or for 25 steps, and then, with its top image climbing and looser limits for the others, to 0.04 eV/Å or for 80 steps. A band that passes a resting place is split there. A top image that hasn't settled is then moved on its own, by BFGS. A hop is given up if its ends relax to other places, if over 0.12 eV/Å is left on its top image, or if an atom jumps over 2.2 Å between images. In a larger cell BFGS relaxes each form and saddle to 0.01 eV/Å or for 110 steps, with a saddle kept from moving along its band. Any band still running 120 minutes into the search is stopped, and so is any relaxation at 180 minutes.", "Fixed settings of DFT's correction of a hop: it takes up to 10 quasi-Newton steps, which start from the potential's force constants and move no atom over 0.2 Å. They end once the next is predicted to change the energy by under 0.02 eV, or 0.06 after the last that is allowed, and that change is added. A saddle whose first forces reach 0.15 eV/Å (rms) is also tested by a step off it, if any step is left."], "caution": "Some of these results are doubtful; see the notes after them.", "values": {"barrier_eV": 0.84, "path_crosses_the_crystal": "along a", "hops_calculated_in_DFT": [{"between": "two like interstitial sites", "atoms_move_by_Å": [2.05, 2.05], "saddle_above_the_lowest_form_eV": 0.84}, {"between": "two like interstitial sites", "atoms_move_by_Å": [2.04, 2.03], "saddle_above_the_lowest_form_eV": 0.87}], "neighbours_of_the_atom_that_moves_farthest": {"at_the_limiting_saddle": "4 Si at 2.23 to 2.61 Å, 1 more Si at 2.72 Å and 3 Zr at 2.74 Å", "nearest_other_atom_there": "Zr at 3.55 Å", "nearest_Si_when_it_is_on_its_lattice_site": "4 at 2.60 Å"}, "size_correction_in_the_barrier_eV": 0.0, "by_the_learned_potential_alone": {"barrier_eV": 1.06, "energies_along_the_limiting_hop_without_size_correction_eV": [0.0, 0.26, 0.83, 1.06, 0.88, 0.29, 0.0], "limiting_hop_bows_by_Å": 0.0}}, "structure": {"cell": {"a": 3.687, "b": 14.868, "c": 3.666}, "sites": [["Zr", "4c", 0, 0.1059, 0.25], ["Si", "4c", 0, 0.4483, 0.25], ["Si", "4c", 0, 0.7498, 0.25]], "relaxed_in": "r²SCAN", "starting_structure": "a measured one from the Crystallography Open Database"}, "ground_state": {"method": "r²SCAN", "program": "dft", "energy_above_hull_meV_per_atom": 0, "magnetic_order": "none"}, "notes_on_the_results": {"notes": ["As the potential relaxes it, without DFT, the interstitial is at (0.50, 0.19, 0.75), with 5 Si at 2.30 to 2.33 Å and 5 Zr at 2.88 to 2.92 Å.", "On the potential's interstitial and saddle, r²SCAN found forces of 0.12 eV/Å (rms). Relaxing them in r²SCAN moved atoms by up to 0.16 Å. That took 1 step for the interstitial and 1 step for the saddle.", "By the potential alone, on structures that it relaxed and with its size corrections, joining hops into one network in the ac plane takes 0.02 eV more than its own easiest path.", "No barrier is given for all three directions, since one candidate hop's saddle wasn't reached or wasn't sought, and the learned potential's rough energy halfway along it leaves open that this hop gives a lower path.", "In the supercell the potential has 1.06 eV for the saddle that limits its own easiest path, and on the same structures, with no atom moved, a second potential, PET-OMat, has 0.93 eV.", "The search follows a limited number of forms and hops, and can miss a lower path. Of 13 candidate hops, 11 were followed to a saddle."]}, "run_times": {"this_property": ["The learned potential PET-MAD, relaxations and nudged elastic bands for an interstitial's hops (55 atoms, at least 11 paths, minima and saddles relaxed again with 325 atoms): 41 min on 16 vCPUs (AMD EPYC).", "The learned potential PET-MAD, finite-difference Hessian to precondition DFT's steps, 3 runs (55 atoms): 36 to 48 s each on 4 vCPUs, summing to 2.1 min.", "r²SCAN single point, 6 runs (55 atoms, 60 k-points): 33 to 68 s each on 16 vCPUs, summing to 5.7 min.", "Together these used 13 vCPU-hours."]}}